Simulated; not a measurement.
{"formula": "Ca2YNpN4", "space_group": "P2/m", "property": "orbital make-up of the electronic states", "method": {"name": "r²SCAN, with Löwdin's projections of the states", "program": "our DFT code", "known_error": "In our tests on 61 crystals, our DFT code and VASP agreed within 0.05 eV on a centre and 1 point on a share nine times in ten, but another choice of orbitals often changes a share by 10 to 60% of itself, and typically moves a centre by 0.1 eV, or by 0.3 for an early metal's d and 0.7 for a metal's p."}, "notes": ["Our DFT code projects the states on free atoms' orbitals, made orthogonal by Löwdin's method, and our own script averages over energy, so counts and shares are approximate.", "A shell's centre is the mean energy of the middle 80% of its filled states, over all its element's atoms, and its marks are the means around their 10% and 90% points. Its count includes its share of the bonds, so a formally empty shell has one too.", "What a shell has below the lowest energy that is counted, as in the 2s bands of N, O and F, is left out, so its count can be short.", "Energies are from the valence-band top, and states are counted down to −12 eV. A shell may have gaps between its marks, so its centre is a mean and needn't be a level. Weight in a distant band can pull a mark far out, and the centre too.", "In reality the 5f states of Np are much changed by spin–orbit coupling and by correlation, which are left out, so their figures are only a rough guide.", "The shares of the highest filled and the lowest empty state are means over any states that are degenerate with them. Those within 0.3 eV can differ, since a flatter band nearby can outweigh that state.", "The rest of the states lies in shells that aren't named, such as most elements' outer s, or in no orbital, as between the atoms. Most metals' empty p shells aren't projected on, so their neighbours' counts and shares take in part of that weight.", "The empty d shell of Ca is projected on for the shares, and not for the counts.", "The d shells of Ca, Y and Np are wide enough to take in part of the neighbours' states, so their weight in the filled states can be too high.", "The remaining notes are on the crystal's structure and ground state.", "A partly filled 5f shell has several states in r²SCAN, and a calculation can end in one that is up to 0.1 eV per atom above the lowest, with another gap and another ranking of the magnetic orders.", "The ground state's moments on neptunium are the spins alone, without the orbital moments that spin–orbit coupling brings. The real moments on neptunium, and their order, may be quite different, or they may vanish.", "r²SCAN puts the filled 5f levels of neptunium too high and the empty ones too low, so the real gap may be much wider than r²SCAN's.", "r²SCAN can choose the wrong magnetic order, or give one to a crystal that really has none."], "caution": "The crystal's structure or ground state is in some doubt; see the notes after the results.", "structure": {"cell": {"a": 5.943, "b": 3.513, "c": 5.984, "beta": 108.34}, "sites": [["Ca", "1a", 0, 0, 0], ["Ca", "1e", 0.5, 0.5, 0], ["Y", "1f", 0, 0.5, 0.5], ["Np", "1g", 0.5, 0, 0.5], ["N", "2m", 0.2661, 0, 0.7116], ["N", "2n", 0.2633, 0.5, 0.2736]], "relaxed_in": "r²SCAN", "starting_structure": "a calculated one from the Alexandria database"}, "values": {"filled_shells": {"Y 4d": {"electrons_per_atom": 1.4, "centre_eV": -2.99, "lower_mark_eV": -4.2, "upper_mark_eV": -1.9}, "Np 6d": {"electrons_per_atom": 1.9, "centre_eV": -3.4, "lower_mark_eV": -4.4, "upper_mark_eV": -2.3}, "Np 5f": {"electrons_per_atom": 3.7, "centre_eV": -1.55, "lower_mark_eV": -3.0, "upper_mark_eV": -0.4}, "N 2p": {"electrons_per_atom": 4.2, "centre_eV": -2.74, "lower_mark_eV": -4.0, "upper_mark_eV": -1.7}}, "shares_within_0.3_eV_of_the_valence_band_top_percent": {"Np 5f": 80, "N 2p": 12, "Ca 3d": 4, "Np 6d": 3, "Y 4d": 1, "the rest": 1}, "shares_within_0.3_eV_of_the_conduction_band_bottom_percent": {"Np 5f": 51, "Y 4d": 18, "Ca 3d": 17, "N 2p": 6, "Np 6d": 4, "the rest": 3}, "shares_of_the_highest_filled_state_percent": {"Np 5f": 84, "N 2p": 15, "the rest": 1}, "shares_of_the_lowest_empty_state_percent": {"Np 5f": 58, "Y 4d": 20, "Ca 3d": 9, "N 2p": 8, "the rest": 4}, "other_spins_edge_below_the_valence_band_top_eV": 1.29, "other_spins_edge_above_the_conduction_band_bottom_eV": 0.23, "top_and_bottom_have_opposite_spins": false}, "ground_state": {"method": "r²SCAN", "program": "our DFT code", "energy_above_hull_meV_per_atom": 8, "magnetic_order": "ferromagnetic", "kind_of_order_is_decided_in_this_method": false}, "notes_on_the_results": {"notes": ["The remaining notes are on the crystal's structure and ground state.", "The magnetic order is undecided, since the lowest states are too close to rank with confidence.", "The gap depends on the order: in r²SCAN and on the same k-points, another state, with opposed spins and no net moment, has a gap that is 0.13 eV wider."]}, "run_times": {"this_property": ["Our DFT code, r²SCAN single point with density of states, 2 runs (8 atoms, 200 k-points, 1,600-point k-mesh for the density of states, spin-polarised): 57 to 68 s each on 16 vCPUs (Intel Xeon).", "Of these, the runs added for the analysis of the shells (methods run: r²SCAN) used 18 vCPU-minutes.", "Of these, the runs added for the analysis of the band edges (methods run: r²SCAN) used 15 vCPU-minutes.", "A calculation may also rest on runs that weren't added for it."]}}